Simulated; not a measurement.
{"formula": "Ce2(CN2)NCl", "space_group": "Cmmm", "property": "phonon spectrum", "method": {"name": "harmonic phonons by finite displacements in r²SCAN", "program": "The DFT code for the forces and phonopy 4.13 for the interpolation, with our own scripts for the force constants and sums", "known_error": "Our tests against measurement had no spectrum whose electrons changed their state."}, "notes": ["Wavevectors q are in the reciprocal axes of the conventional cell. After ≡ comes the shortest equivalent one.", "The remaining notes are on the crystal's structure and ground state.", "r²SCAN leaves the 4f electron of trivalent Ce at the Fermi level, which can make an insulator a metal. A partly filled 4f shell has several states in r²SCAN, and a calculation can end in one that is up to 0.1 eV per atom above the lowest.", "Beside the open 4f shell of trivalent Ce, Eu or Yb, the gap in r²SCAN usually opens at the 4f levels, and was 4 to 8 times too narrow in our tests on five oxides.", "r²SCAN can choose the wrong magnetic order, or give one to a crystal that really has none."], "caution": "Some of these results are doubtful; see the notes after them.", "structure": {"cell": {"a": 9.445, "b": 13.356, "c": 3.887}, "sites": [["Ce", "4g", 0.2101, 0, 0], ["Ce", "4j", 0, 0.3649, 0.5], ["C", "4e", 0.25, 0.25, 0], ["N", "4h", 0.3438, 0, 0.5], ["N", "8p", 0.173, 0.3238, 0], ["Cl", "4j", 0, 0.1232, 0.5]], "relaxed_in": "r²SCAN", "starting_structure": "a measured one from the Crystallography Open Database"}, "values": {"has_imaginary_modes": null, "highest_frequency_cm-1": null, "mean_frequency_cm-1": null, "zero_point_energy_meV_per_atom": null, "vibrational_entropy_J_per_K_mol_atoms": null, "isochoric_heat_capacity_J_per_K_mol_atoms": null}, "ground_state": {"method": "r²SCAN", "program": "dft", "energy_above_hull_meV_per_atom": 0, "magnetic_order": "ferromagnetic", "kind_of_order_is_decided_in_this_method": false}, "notes_on_the_results": {"notes": ["The spectrum isn't settled, since shifts of the atoms by about 0.003 Å changed the energy or the moments by more than harmonic forces allow.", "So the following numbers, which the forces give all the same, don't count as values. They may be far off, and show neither that the crystal is stable nor that it would distort. They were found by frozen waves at 6 distinct wavevectors, interpolated by phonopy from a superlattice that is at least 7 Å across. Its magnetic state has less symmetry than its space group, as has any distortion that comes with it, which can split modes, and where it makes two kinds of one named point, the softer is listed. The lowest mode is 274i cm⁻¹ at q = (0, 0, 1/2).", "At Γ the optical modes are at 115i, 62i, 24i, 50, 72, 81, 114, 114, 130, 153, 158, 169, 169, 175, 202, 214, 225, 235, 237, 243, 248, 252, 265, 283, 297, 394, 404, 421, 427, 460, 506, 636, 650, 651, 652, 1317, 1322, 2055 and 2079 cm⁻¹. The whole spectrum's top is 2132 cm⁻¹.", "On the zone's boundary, where a wave doubles the cell, the lowest mode at each point is 274i cm⁻¹ at q = (0, 0, 1/2), 242i cm⁻¹ at q = (1/2, 1/2, 0), 115i cm⁻¹ at q = (1, 0, 1/2), 88i cm⁻¹ at q = (1/2, 1/2, 1/2) and 74i cm⁻¹ at q = (1, 0, 0) ≡ (0, 1, 0).", "With every imaginary mode, which is 6.5% of all, taken as a real one of the same size, the sums over the zone give a mean frequency of 395 cm⁻¹, a zero-point energy of 73.4 meV per atom, and at 298 K an entropy of 25.2 and a heat capacity of 19.3 J/(K·mol of atoms). The lowest gap in the spectrum runs from 525 to 616 cm⁻¹.", "The remaining notes are on the crystal's structure and ground state.", "The magnetic order is undecided, since an order that lay near or below parallel spins in rougher runs has no final run on this structure.", "A distortion to a lower symmetry shifts atoms by up to 0.02 Å, which is averaged out in the structure that is given."]}, "run_times": {"this_property": ["r²SCAN single point, 107 runs (spin-polarised): from 2.6 min (14 atoms, 192 k-points) to 2.4 h (28 atoms, 96 k-points) on 16 vCPUs, summing to 124 h.", "r²SCAN single point, with its SCF unconverged, 17 runs (spin-polarised): from 7.8 min (14 atoms, 192 k-points) to 2.1 h (28 atoms, 96 k-points) on 16 vCPUs (AMD EPYC), summing to 15 h.", "r²SCAN single point, stopped by an error (14 atoms, 192 k-points, spin-polarised): 17 min on 16 vCPUs (AMD EPYC).", "phonopy, phonon spectrum and thermal properties from given force constants (14 atoms): 2 s on 4 vCPUs (AMD EPYC).", "Together these used 2234 vCPU-hours."]}}